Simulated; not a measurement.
{"formula": "CsPuSnCl6", "space_group": "C2", "property": "effective masses", "method": {"name": "r²SCAN+rVV10 without spin–orbit coupling or phonons, as the bare bands' conductivity masses, averaged over each edge's carriers at 300 K", "program": "The DFT code and BoltzTraP2 26.3.1"}, "notes": ["A carrier's mass is the harmonic mean over directions.", "The distance to the next band is the least at one k-point, among the states within 0.1 eV of the edge.", "A density-of-states mass is that of one band with both spins which would hold as many carriers.", "The moments are held in their order, which a real crystal may have lost at 300 K. Another order, even of nearly the same energy, can halve or double a heavy mass.", "Values are capped at 50 mₑ. A heavier mass is only rough, and the interpolation's noise can make it far too light.", "In reality an actinide's 5f bands are much changed by spin–orbit coupling and by correlation, which are left out, so the figures for any edge that is made of them are only a rough guide.", "Coordinates of k are in the reciprocal axes of the conventional cell.", "The remaining notes are on the crystal's structure and ground state.", "A partly filled 5f shell has several states in r²SCAN, and a calculation can end in one that is up to 0.1 eV per atom above the lowest, with another gap and another ranking of the magnetic orders. An order of the 5f electrons can distort a crystal far more here than it really does: in our tests it strained a cubic one by 3.5%.", "r²SCAN puts the filled 5f levels of plutonium too high and the empty ones too low, so the real gap may be much wider than r²SCAN's, as it was by 1.5 to 2 eV in our tests of three dioxides.", "With spin–orbit coupling a gap in r²SCAN+rVV10 is usually too narrow, so it needn't be nearer the real one than the gap without.", "r²SCAN+rVV10 can choose the wrong magnetic order, or give one to a crystal that really has none."], "caution": "Some of these results are doubtful; see the notes after them.", "structure": {"cell": {"a": 6.998, "b": 13.374, "c": 7.026, "beta": 93.32}, "sites": [["Cs", "2a", 0, 0, 0], ["Pu", "2b", 0, 0.6628, 0.5], ["Sn", "2b", 0, 0.338, 0.5], ["Cl", "4c", 0.1029, 0.5134, 0.2689], ["Cl", "4c", 0.1608, 0.8024, 0.2759], ["Cl", "4c", 0.1639, 0.1946, 0.284]], "relaxed_in": "r²SCAN+rVV10", "starting_structure": "a calculated one from the Alexandria database"}, "values": {"electron_mass_mₑ": "over 50", "electron_masses_by_direction_mₑ": {"at 17° from [10−1]": "over 50", "at 17° from [101]": "over 50", "along b": "over 50"}, "electron_density_of_states_mass_mₑ": 22, "effective_density_of_conduction_states_at_300_K_per_cm3": 2.6e+21, "conduction_bottom_at": "zone-boundary point k = (0.5, 0.5, 0)", "distance_to_the_next_conduction_band_of_its_spin_eV": 0.0, "distance_to_the_conduction_bottom_of_the_other_spin_eV": 1.61, "hole_mass_mₑ": "over 50", "hole_masses_by_direction_mₑ": {"along a": "over 50", "normal to the ab plane": "over 50", "along b": "over 50"}, "hole_density_of_states_mass_mₑ": 23, "effective_density_of_valence_states_at_300_K_per_cm3": 2.7e+21, "valence_top_at": "zone-boundary point k = (0.5, 0.5, 0)", "distance_to_the_next_valence_band_of_its_spin_eV": 0.23, "distance_to_the_valence_top_of_the_other_spin_eV": 1.18}, "ground_state": {"method": "r²SCAN+rVV10", "program": "dft", "energy_above_hull_meV_per_atom": 72, "magnetic_order": "ferromagnetic", "kind_of_order_is_decided_in_this_method": false}, "notes_on_the_results": {"notes": ["Electrons, whose edge lies at the zone-boundary point k = (0.5, 0.5, 0): 140 mₑ at 17° from [10−1], 200 at 17° from [101] and 370 along b, with a harmonic mean of 200. Their density-of-states mass, that of one band with both spins which would hold as many carriers as all their valleys do, is 22.1 mₑ. At the edge's own wavevector, the next band of its spin lies 0.05 eV higher. Among the states within 0.1 eV of the edge, that vertical distance falls to zero. The other spin's edge lies about 1.61 eV higher.", "Holes, whose edge lies at the zone-boundary point k = (0.5, 0.5, 0): 1700 mₑ along a, 8000 normal to the ab plane and 16000 along b, with a harmonic mean of 3800. Their density-of-states mass, that of one band with both spins which would hold as many carriers as all their valleys do, is 22.6 mₑ. At the edge's own wavevector, the next band of its spin lies 0.23 eV lower. Among the states within 0.1 eV of the edge, that vertical distance is no smaller. The other spin's edge lies about 1.18 eV lower.", "The gap of these bands, 1.13 eV, is well under HSE06's, 3.47, so their edges may be other states than the real ones, or have other shapes.", "The remaining notes are on the crystal's structure and ground state.", "The crystal's relaxation began in space group P312 with 9 atoms in the primitive cell, and didn't keep that symmetry.", "The ground state's moments on plutonium are the spins alone, without the orbital moments that spin–orbit coupling brings. The real moments on plutonium, and their order, may be quite different, or they may vanish.", "The magnetic order is undecided, since the lowest states are too close to rank with confidence."], "on_the_method": {"known_error": "We have no test on magnets or on bands as narrow as its electrons' and holes', whose masses depend strongly on the functional, and whose real carriers often hop as small polarons."}}, "run_times": {"this_property": ["r²SCAN+rVV10 single point with band energies, 5 runs (9 atoms, 135 k-points, spin-polarised): from 54 s (bands at 2 k-points) to 3.2 min (bands at 32 k-points) on 16 vCPUs, summing to 9.7 min.", "BoltzTraP2, band interpolation and Boltzmann transport (9 atoms, 5 bands, 56 irreducible k-points): 3 s on 4 vCPUs (Intel Xeon).", "Together these used 2.6 vCPU-hours."]}}